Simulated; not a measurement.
{"formula": "HgOsBr6", "space_group": "C2/c", "property": "electric field gradients and quadrupole couplings", "method": {"name": "r²SCAN+rVV10", "program": "dft", "known_error": "These runs use the DFT code's usual PAW data, as the ground state did."}, "notes": ["The gradients are for atoms at rest. Vzz is the tensor's principal value of largest size. A coupling is the size of eQVzz/h, for the isotope's tabulated quadrupole moment Q (Stone, IAEA, INDC(NDS)-0833, 2021). A site's number counts its element's sites in the structure's order.", "Spin–orbit coupling is left out, which can move the gradients at and beside Hg and Os. In our tests it moved some heavy elements' by next to nothing, and Bi's in Bi₂Se₃ by over half.", "We haven't compared a gradient at Hg and Os with measurement, so the known error doesn't cover it.", "The gradients are those of the magnetic state, whose order, uneven filling of the orbitals or slight distortion can give a site a gradient or an asymmetry that the structure's symmetry forbids. Where it makes a site's atoms differ, the largest is given. An NQR line leaves out the hyperfine field of that order, which would split it.", "The gradient at Os depends on how its open d shell is filled, which spin–orbit coupling, left out here, can change. In our tests on four salts of Fe with nearly degenerate d orbitals, the splittings were mostly 1.6 to 3 times too large.", "The remaining notes are on the crystal's structure and ground state.", "Without a U, the gap in r²SCAN+rVV10 of a compound with moments on an open d shell can be several times too narrow.", "With spin–orbit coupling a gap in r²SCAN+rVV10 is usually too narrow, so it needn't be nearer the real one than the gap without.", "The magnetic orders were compared without spin–orbit coupling, which is strong on Os, and can change which is lowest.", "r²SCAN+rVV10 can choose the wrong magnetic order, or give one to a crystal that really has none."], "caution": "The crystal's structure or ground state is in some doubt; see the notes after the results.", "structure": {"cell": {"a": 8.104, "b": 10.446, "c": 11.683, "beta": 100.17}, "sites": [["Hg", "4e", 0, 0.223, 0.25], ["Os", "4c", 0.25, 0.25, 0], ["Br", "8f", 0.0289, 0.3291, 0.464], ["Br", "8f", 0.1136, 0.0672, 0.8972], ["Br", "8f", 0.2189, 0.3713, 0.8126]], "relaxed_in": "r²SCAN+rVV10", "starting_structure": "a calculated one from the Alexandria database"}, "values": {"sites": {"Hg": {"Vzz_1e21_V_per_m2": -22.7, "asymmetry": 0.75, "Vzz_axis": "at 39° to its shortest bond (to Br)", "isotope": "201Hg", "quadrupole_coupling_size_MHz": 213, "highest_NQR_line_MHz": 116}, "Os": {"Vzz_1e21_V_per_m2": 8.77, "asymmetry": 0.56, "isotope": "189Os", "quadrupole_coupling_size_MHz": 182, "highest_NQR_line_MHz": 95.8}, "Br1": {"Vzz_1e21_V_per_m2": -35.8, "asymmetry": 0.71, "isotope": "79Br", "quadrupole_coupling_size_MHz": 267, "highest_NQR_line_MHz": 144}, "Br2": {"Vzz_1e21_V_per_m2": 33.0, "asymmetry": 0.04, "isotope": "79Br", "quadrupole_coupling_size_MHz": 246, "highest_NQR_line_MHz": 123}, "Br3": {"Vzz_1e21_V_per_m2": -36.2, "asymmetry": 0.66, "isotope": "79Br", "quadrupole_coupling_size_MHz": 270, "highest_NQR_line_MHz": 145}}}, "ground_state": {"method": "r²SCAN+rVV10", "program": "dft", "energy_above_hull_meV_per_atom": 26, "magnetic_order": "antiferromagnetic"}, "notes_on_the_results": {"notes": ["The remaining notes are on the crystal's structure and ground state.", "The ground state's band edges weren't searched for again with spin–orbit coupling, so its gap with that may be too wide.", "By the formula's charges, its Os has four 5d electrons, and in an octahedron spin–orbit coupling usually leaves such an ion with no moment (J = 0). So the real crystal may well have no moments on Os, and no order of them. In our tests K₂OsBr₆ and Ba₂YIrO₆ kept their moments even with the coupling, though both are really non-magnetic (Warzanowski et al., doi:10.1103/PhysRevB.108.125120, 2023; and Hammerath et al., arXiv:1707.06027, 2017)."]}, "run_times": {"this_property": ["r²SCAN+rVV10 single point with electric field gradients (32 atoms, 40 k-points, spin-polarised): 32 s on 16 vCPUs (Intel Xeon)."]}}